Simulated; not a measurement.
{"formula": "La3Sb2Te", "space_group": "Immm", "property": "Mössbauer parameters", "of": {"nucleus": "121Sb"}, "method": {"name": "r²SCAN+rVV10", "program": "dft", "known_error": "In our tests its isomer shifts missed 16 measured ones by 0.5 mm/s on average, and its quadrupole couplings missed 83 measured ones of various elements, three of them Sb's, by 10% in the median."}, "notes": ["The parameters are for atoms at rest. Velocities are for the γ ray of 37.13 keV. The coupling is eQVzz, for the ground level's tabulated quadrupole moment Q of −543 mb (Stone, IAEA, INDC(NDS)-0833, 2021).", "The isomer shift is against InSb, from the density at the nucleus by a straight line that is fitted to the measured shifts of 16 sites. In our tests that line put InSb itself at +0.47 mm/s, and not at zero. How well it ranks similar crystals hasn't been tested.", "Spin–orbit coupling is left out, which can move the gradients at and beside Sb and Te. In our tests it moved some heavy elements' by next to nothing, and Bi's in Bi₂Se₃ by over half.", "Where the asymmetry is near 1, the signs and Vzz's axis say little."], "structure": {"cell": {"a": 4.603, "b": 6.502, "c": 13.808}, "sites": [["La", "2a", 0, 0, 0], ["La", "4i", 0, 0, 0.3288], ["Sb", "4j", 0.5, 0, 0.1654], ["Te", "2d", 0.5, 0, 0.5]], "relaxed_in": "r²SCAN+rVV10", "starting_structure": "a calculated one from the Alexandria database"}, "values": {"sites": {"Sb": {"isomer_shift_mm_per_s": 1.14, "quadrupole_coupling_mm_per_s": -0.5, "Vzz_1e21_V_per_m2": 1.14, "asymmetry": 0.84, "Vzz_axis": "along b (towards a neighbouring La)"}}}, "ground_state": {"method": "r²SCAN+rVV10", "program": "dft", "energy_above_hull_meV_per_atom": 0, "magnetic_order": "none"}, "notes_on_the_results": {"notes": ["By Löwdin's projections, Sb's valence shell holds 1.54 s and 3.91 p electrons, of which the p orbital along the axis of Vzz holds 1.30 electrons, and the two across it 1.30 each on average. These counts move charge from anions to cations, so they compare only between sites with like neighbours, and to about 0.03 electron. In our tests an imbalance of under 0.2 electron followed the gradient poorly. In a few test crystals an s electron was worth about −19 mm/s of shift, and a p electron +1."]}, "run_times": {"this_property": ["r²SCAN+rVV10 single point with electric field gradients, 2 runs (6 atoms): 12 s (960 k-points) and 20 s (1,944 k-points) on 16 vCPUs (AMD EPYC).", "r²SCAN+rVV10 single point (6 atoms, 480 k-points): 41 s on 4 vCPUs (AMD EPYC).", "Together these used 11 vCPU-minutes."]}}